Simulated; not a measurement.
{"formula": "CaIn6Sn", "space_group": "P4/mmm", "property": "Bader charges", "method": {"name": "r²SCAN, with Bader's analysis of the density", "program": "our DFT code", "known_error": "In our tests on over 100 crystals, our DFT code's and VASP's mean charges of an element differed by 0.01 e in the median, and by about 0.3 e at most, in perchlorates, where our DFT code's match a calculation with all the electrons."}, "notes": ["A Bader charge is not an oxidation state: in a salt it's usually smaller, and in an alloy it also counts how the atoms share the space.", "Our own script averages the atoms' charges, and gives any maximum of the density on a bond between two like atoms of a non-metal or metalloid to those atoms.", "Electrons between the atoms, as in an electride, count as an atom's unless the density has a maximum there.", "The values leave out spin–orbit coupling.", "The remaining notes are on the crystal's structure and ground state.", "r²SCAN puts grey tin, the reference for Sn, about 0.1 eV per atom too far below white tin, the metal (against the real difference in Mehl et al., arXiv:2010.07168). So a metal's formation energy can be about 0.1 eV too high for each Sn atom, as our fit to measured intermetallics also finds, with a wide scatter. That changes its energy above the hull only where elemental Sn is a competing phase."], "values": {"mean_charges_e": {"Ca": 1.32, "In": -0.2, "Sn": -0.12}, "mean_basin_volumes_Å3": {"Ca": 15.1, "In": 28.2, "Sn": 27.7}}, "structure": {"cell": {"a": 6.857, "c": 4.506}, "sites": [["Ca", "1a", 0, 0, 0], ["In", "2f", 0, 0.5, 0], ["In", "4k", 0.2556, 0.2556, 0.5], ["Sn", "1c", 0.5, 0.5, 0]], "relaxed_in": "r²SCAN", "starting_structure": "a calculated one from the Alexandria database"}, "ground_state": {"method": "r²SCAN", "program": "our DFT code", "energy_above_hull_meV_per_atom": 76, "magnetic_order": "none"}, "run_times": {"this_property": ["Our DFT code, r²SCAN single point with Bader charges (8 atoms, 400 k-points): 23 s on 4 vCPUs (AMD EPYC)."]}}